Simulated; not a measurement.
{"material": "Fd-3m ZrMo₂(100) on C2/m Ni₃Sn₄(100)", "family": "joints between two conductors", "design": {"substrate": "Ni3Sn4", "film": "ZrMo2", "fit": 1}, "method": "One abrupt interface between two stoichiometric slabs in vacuum, at 0 K, with the film strained to the substrate. Indices are on the axes of each space group's standard setting. Each crystal was relaxed beforehand in r²SCAN+rVV10 in VASP. The learned potential PET-MAD ranked its faces and endings, and with D3 chose the arrangement, and but for magnetic metals and some other magnets set the film's thinning and inner displacements and each slab's far face, which DFT holds as they are. r²SCAN+rVV10 in our DFT code (PAW, 480 eV, dipole correction) relaxed up to 6 Å on each side of the interface, and the same atoms of each slab alone, for up to three pairs of endings. The values are those of the pair with the highest work of separation less the cost of its two cuts, which is the potential's less what the bare slabs gain in DFT.", "check_against_measurements": {"summary": "The works were compared with published values for 30 pairs. The 6 pairs of solid elements, whose values rest on estimated surface energies, were 0.27 J/m² off (root mean square), but the 24 of a metal on a carbide, nitride or boride, mostly measured as liquid drops and then raised by 28% (the median by which the solid metals' calculated surface energies exceed their liquids' measured surface tensions), were 1.3 J/m² too high on average, and their differences hardly beat predicting none (1.15 against 1.26 J/m²). The work functions of 41 faces, nearly all of elements, were 0.31 eV off, and 0.11 eV too low on average. Works between other compounds, and the distance, are unchecked. About a fifth of the library was added after this comparison: most of its magnets, ordered alloys and semimetals, every crystal of over 24 atoms, and those with Pr, Nd or a noble gas.", "properties": {"work of separation": {"bar": "missed, with an error in a change of 1.18 J/m², against a bar of 0.45 and 1.44 for predicting no change", "least_change_taken_as_resolved": "1.45 J/m²"}, "contact potential": {"bar": "missed, with an error in a change of 0.41 eV, against a bar of 0.30 and 0.82 for predicting no change", "least_change_taken_as_resolved": "0.45 eV"}}}, "warnings": ["Nothing tests how far the two crystals would react in time, or whether this interface could be grown. Other faces, endings or oxygen contents can give very different values."], "caution": "Some of these results are doubtful; see the notes after them.", "substrate": {"formula": "Ni3Sn4", "space_group": "C2/m", "lattice_lengths_A": [12.135, 4.041, 5.201], "face": "(100)", "cells_in_the_ending": 1, "outer_planes_before_relaxing": "Ni, Sn at 0.8 Å, Sn at 2.0 Å, Ni at 2.5 Å", "on_the_relaxed_bare_face": "each element's outermost atom lies at a depth of 0.0 Å for Ni and 0.5 Å for Sn", "bare_work_function_eV": 4.29}, "film": {"formula": "ZrMo2", "space_group": "Fd-3m", "lattice_lengths_A": [7.587, 7.587, 7.587], "face": "(100)", "cells_in_the_ending": 1, "outer_planes_before_relaxing": "Mo₂, Zr at 0.9 Å, Mo₂ at 1.9 Å, Zr at 2.8 Å", "on_the_relaxed_bare_face": "each element's outermost atom lies at a depth of 0.0 Å for Mo and 0.9 Å for Zr", "note": "The lattice lengths are the unstrained crystal's, and the bare levels the strained film's.", "bare_work_function_eV": 3.69}, "fit": "3 cells of ZrMo₂(100) on 4 of Ni₃Sn₄(100), with [011] along [001], in 84.1 Å² and 119 atoms; the film is strained by +0.4% and −3.1% in the plane and +1.1% along its normal", "values": {"work_of_separation_J_per_m2": 3.99, "shortest_distance_across_A": 2.41, "contact_potential_eV": -0.6}, "standard_errors": {"work_of_separation_J_per_m2": 0.11, "contact_potential_eV": 0.05, "shortest_distance_across_A": 0.02}, "definitions": {"work_of_separation_J_per_m2": "The energy to part the interface into two relaxed slabs, with the film still strained.", "shortest_distance_across_A": "The shortest distance between an atom of the substrate and one of the film.", "contact_potential_eV": "The film's work function less the substrate's, on the bare faces that join.", "standard_errors": "Rough allowances for tied endings, a field in a slab, charge in r²SCAN's bands or a semimetal's gap on the k-mesh. They aren't statistical, and leave out the method's own error."}, "search": ["the learned potential PET-MAD, with D3's dispersion, relaxed 48 placings of 6 pairs of endings, and has a work of separation of 4.07 J/m² for this one", "Ni₃Sn₄ ends, before relaxing and in one cell of its face, in Ni, Sn at 0.8 Å, Sn at 2.0 Å, Ni at 2.5 Å", "ZrMo₂ ends, before relaxing and in one cell of its face, in Mo₂, Zr at 0.9 Å, Mo₂ at 1.9 Å, Zr at 2.8 Å"], "other_endings": ["in the same DFT with Ni₃Sn₄ ending in Sn, Ni at 0.8 Å, Sn at 1.7 Å, Sn at 2.9 Å, which ranks 0.12 J/m² behind: contact potential −0.71 eV and work of separation 3.78 J/m², with a bare work function of 4.40 eV for Ni₃Sn₄ and Mo–Ni nearest across (its joined cell's furthest atom, of Sn, moved 1.15 Å)", "in the same DFT with ZrMo₂ ending in Zr, Mo₂ at 0.9 Å, Zr at 1.9 Å, Mo₂ at 2.8 Å, which ranks 0.25 J/m² behind: contact potential −0.72 eV and work of separation 3.78 J/m², with a bare work function of 3.57 eV for ZrMo₂ and Mo–Ni nearest across (its joined cell's furthest atom, of Ni, moved 1.61 Å; less sure, for a rearranged joined cell and a rearranged bare slab)", "another pair of endings ties with the first, in this ranking or in the potential's alone, so its values could have come first"], "bonding": "shortest distance across 2.41 Å (Mo–Ni, the film's atom first); contacts within 1.17 times their covalent radii and 0.7 Å of both atoms' shortest: Mo–Ni 19.0 per nm² at 2.41–2.99 Å, Zr–Ni 7.1 per nm² at 2.51–3.31 Å, Mo–Sn 15.5 per nm² at 2.81–3.37 Å, Zr–Sn 2.4 per nm² at 2.97–3.09 Å", "structure": {"cell_A": [[0.0, 5.201, 0.0], [-16.162, 0.0, 0.0], [0.0, 0.0, 38.4]], "symbols": "Sn Sn Ni Ni Sn Sn Ni Sn Sn Ni Ni Sn Sn Ni Sn Sn Ni Ni Sn Sn Ni Sn Sn Ni Ni Sn Sn Ni Sn Sn Ni Ni Sn Sn Ni Sn Sn Ni Ni Sn Sn Ni Sn Sn Ni Ni Sn Sn Ni Sn Sn Ni Ni Sn Sn Ni Zr Mo Mo Zr Mo Mo Zr Mo Mo Zr Mo Mo Zr Mo Mo Zr Mo Mo Zr Mo Mo Zr Mo Mo Zr Mo Mo Zr Mo Mo Zr Mo Mo Zr Mo Mo Zr Mo Mo Zr Mo Mo Zr Mo Mo Zr Mo Mo Zr Mo Mo Zr Mo Mo Zr Mo Mo Zr Mo Mo Zr Mo Mo", "substrate_atoms": 56, "positions_from_the_learned_potential_A": [[-10.1, 0.59, 7.26], [-12.13, 3.58, 8.19], [-12.13, 1.03, 8.98], [-10.1, 4.71, 9.71], [-10.1, 2.15, 10.16], [-12.12, 4.99, 11.33], [-10.1, 3.62, 12.2], [-8.04, 2.22, 12.97], [-10.12, 5.1, 14.17], [-10.1, 2.53, 14.53], [-8.07, 1.01, 15.28], [-12.22, 3.79, 16.22], [-10.2, 1.64, 16.86], [-10.35, 0.38, 18.93], [-6.06, 0.59, 7.26], [-8.09, 3.58, 8.19], [-8.08, 1.03, 8.98], [-6.06, 4.71, 9.71], [-6.06, 2.15, 10.16], [-8.08, 4.99, 11.33], [-6.06, 3.62, 12.2], [-4.0, 2.23, 13.1], [-5.99, 5.12, 14.18], [-6.02, 2.55, 14.76], [-4.04, 1.03, 15.53], [-8.04, 3.61, 15.99], [-6.17, 1.27, 17.09], [-8.31, 0.13, 17.71], [-2.02, 0.59, 7.26], [-4.04, 3.58, 8.19], [-4.04, 1.03, 8.98], [-2.02, 4.71, 9.71], [-2.02, 2.15, 10.16], [-4.04, 4.99, 11.33], [-2.02, 3.62, 12.2], [-0.02, 2.24, 13.12], [-2.0, 5.07, 14.3], [-2.02, 2.53, 14.85], [-16.16, 1.03, 15.55], [-4.11, 3.72, 16.31], [-2.03, 1.26, 17.19], [-4.31, 0.37, 18.49], [-14.14, 0.59, 7.26], [-0.0, 3.58, 8.19], [-0.0, 1.03, 8.98], [-14.14, 4.71, 9.71], [-14.14, 2.15, 10.16], [-0.0, 4.99, 11.33], [-14.14, 3.62, 12.2], [-12.17, 2.25, 13.0], [-14.23, 5.13, 14.18], [-14.16, 2.58, 14.83], [-12.14, 1.04, 15.28], [-16.07, 3.7, 16.36], [-13.93, 1.17, 17.09], [-15.92, 0.43, 18.48], [-4.83, 3.19, 31.14], [-6.27, 0.56, 30.37], [-3.38, 0.57, 30.37], [-7.52, 3.17, 29.45], [-4.83, 4.47, 28.51], [-4.83, 1.87, 28.51], [-7.53, 0.57, 27.57], [-3.48, 3.17, 26.62], [-6.18, 3.17, 26.62], [-4.83, 0.57, 25.66], [-7.52, 1.87, 24.7], [-7.53, 4.47, 24.7], [-4.83, 3.17, 23.74], [-6.15, 0.58, 22.77], [-3.48, 0.55, 22.79], [-7.51, 3.19, 21.84], [-4.82, 4.44, 20.86], [-4.81, 1.88, 20.83], [-7.5, 0.63, 20.04], [-3.35, 3.1, 19.02], [-6.35, 3.4, 18.92], [-15.61, 3.19, 31.14], [-0.88, 0.56, 30.37], [-14.16, 0.57, 30.37], [-2.13, 3.17, 29.45], [-15.6, 4.47, 28.51], [-15.61, 1.87, 28.51], [-2.14, 0.57, 27.57], [-14.25, 3.17, 26.62], [-0.8, 3.17, 26.62], [-15.61, 0.57, 25.66], [-2.14, 1.87, 24.7], [-2.14, 4.47, 24.7], [-15.6, 3.16, 23.75], [-0.78, 0.55, 22.81], [-14.27, 0.57, 22.77], [-2.13, 3.14, 21.86], [-15.6, 4.44, 20.88], [-15.6, 1.87, 20.85], [-2.1, 0.51, 20.07], [-14.15, 3.31, 18.88], [-0.86, 3.14, 19.02], [-10.22, 3.19, 31.14], [-11.66, 0.56, 30.37], [-8.77, 0.57, 30.37], [-12.91, 3.17, 29.45], [-10.22, 4.47, 28.51], [-10.22, 1.87, 28.51], [-12.91, 0.57, 27.57], [-8.87, 3.17, 26.62], [-11.57, 3.17, 26.62], [-10.22, 0.57, 25.66], [-12.91, 1.87, 24.7], [-12.92, 4.47, 24.7], [-10.22, 3.17, 23.78], [-11.59, 0.57, 22.82], [-8.86, 0.57, 22.83], [-12.93, 3.17, 21.83], [-10.23, 4.39, 21.01], [-10.24, 1.86, 20.98], [-12.94, 0.57, 19.95], [-8.82, 3.14, 18.97], [-11.69, 3.12, 18.97]], "relaxed_positions_A": [[-10.1, 0.59, 7.26], [-12.13, 3.58, 8.19], [-12.13, 1.03, 8.98], [-10.1, 4.71, 9.71], [-10.1, 2.15, 10.16], [-12.12, 4.99, 11.33], [-10.1, 3.62, 12.2], [-8.04, 2.22, 12.97], [-10.13, 5.12, 14.18], [-10.11, 2.55, 14.53], [-8.07, 1.06, 15.32], [-12.25, 3.84, 16.25], [-10.2, 1.72, 16.89], [-10.35, 0.32, 18.89], [-6.06, 0.59, 7.26], [-8.09, 3.58, 8.19], [-8.08, 1.03, 8.98], [-6.06, 4.71, 9.71], [-6.06, 2.15, 10.16], [-8.08, 4.99, 11.33], [-6.06, 3.62, 12.2], [-4.02, 2.23, 13.09], [-5.99, 5.13, 14.21], [-6.02, 2.56, 14.77], [-4.04, 1.05, 15.56], [-8.04, 3.64, 16.01], [-6.12, 1.37, 17.23], [-8.29, 0.2, 17.71], [-2.02, 0.59, 7.26], [-4.04, 3.58, 8.19], [-4.04, 1.03, 8.98], [-2.02, 4.71, 9.71], [-2.02, 2.15, 10.16], [-4.04, 4.99, 11.33], [-2.02, 3.62, 12.2], [-0.02, 2.24, 13.1], [-2.03, 5.09, 14.27], [-2.02, 2.55, 14.84], [-16.17, 1.04, 15.51], [-4.1, 3.72, 16.29], [-2.0, 1.24, 17.16], [-4.23, 0.24, 18.42], [-14.14, 0.59, 7.26], [-0.0, 3.58, 8.19], [-0.0, 1.03, 8.98], [-14.14, 4.71, 9.71], [-14.14, 2.15, 10.16], [-0.0, 4.99, 11.33], [-14.14, 3.62, 12.2], [-12.17, 2.25, 13.0], [-14.22, 5.14, 14.18], [-14.16, 2.59, 14.8], [-12.14, 1.08, 15.32], [-16.07, 3.71, 16.32], [-14.0, 1.24, 17.1], [-15.92, 0.36, 18.51], [-4.81, 3.16, 31.19], [-6.25, 0.54, 30.42], [-3.36, 0.55, 30.42], [-7.5, 3.14, 29.49], [-4.81, 4.45, 28.55], [-4.81, 1.84, 28.56], [-7.51, 0.54, 27.61], [-3.46, 3.14, 26.66], [-6.16, 3.14, 26.66], [-4.81, 0.54, 25.71], [-7.51, 1.84, 24.75], [-7.51, 4.44, 24.75], [-4.81, 3.14, 23.76], [-6.14, 0.57, 22.81], [-3.47, 0.53, 22.81], [-7.5, 3.18, 21.87], [-4.8, 4.44, 20.86], [-4.8, 1.87, 20.8], [-7.51, 0.66, 20.06], [-3.32, 3.04, 18.99], [-6.36, 3.6, 18.93], [-15.59, 3.16, 31.19], [-0.86, 0.54, 30.42], [-14.14, 0.55, 30.42], [-2.12, 3.14, 29.49], [-15.59, 4.45, 28.55], [-15.59, 1.84, 28.56], [-2.12, 0.54, 27.61], [-14.24, 3.14, 26.66], [-0.78, 3.14, 26.66], [-15.59, 0.54, 25.71], [-2.12, 1.84, 24.75], [-2.12, 4.44, 24.75], [-15.58, 3.14, 23.77], [-0.77, 0.52, 22.83], [-14.26, 0.55, 22.81], [-2.12, 3.1, 21.87], [-15.58, 4.43, 20.89], [-15.59, 1.86, 20.84], [-2.08, 0.47, 20.03], [-14.1, 3.41, 18.88], [-0.83, 3.1, 19.0], [-10.2, 3.16, 31.19], [-11.64, 0.54, 30.42], [-8.75, 0.55, 30.42], [-12.89, 3.14, 29.49], [-10.2, 4.45, 28.55], [-10.2, 1.84, 28.56], [-12.9, 0.54, 27.61], [-8.85, 3.14, 26.66], [-11.55, 3.14, 26.66], [-10.2, 0.54, 25.71], [-12.89, 1.84, 24.75], [-12.9, 4.44, 24.75], [-10.21, 3.13, 23.8], [-11.58, 0.54, 22.85], [-8.85, 0.55, 22.86], [-12.91, 3.15, 21.84], [-10.21, 4.37, 21.0], [-10.23, 1.82, 20.96], [-12.93, 0.59, 19.93], [-8.81, 3.17, 18.95], [-11.62, 3.16, 18.98]], "largest_force_eV_per_A": 0.076}, "notes_on_the_results": {"warnings": ["The joined cell has rearranged, moving an atom of Ni in Ni₃Sn₄ by 2.0 Å, and another search could end elsewhere.", "The crystals have begun to react or mix, and the values include that. These atoms have lost at least half of their shortest bonds to their own crystal, and are bonded to the other: 1 Ni of Ni₃Sn₄ (from Sn to Mo).", "Alone, the slab of Ni₃Sn₄ has rearranged, moving an atom of Ni by 2.5 Å. Its bare levels are that slab's, and the work is measured against it."]}, "run_times": ["structure search with the learned potential PET-MAD and D3 (119 atoms): 203 s on 16 vCPUs (Intel Xeon).", "r²SCAN+rVV10 relaxation of a slab in our DFT code, 7 runs (56 to 119 atoms): 63 to 1,222 s each on 16 vCPUs (AMD EPYC).", "r²SCAN+rVV10 single point of a slab in our DFT code, 7 runs (56 to 119 atoms): 33 to 294 s each on 16 vCPUs (AMD EPYC)."]}